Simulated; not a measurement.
{"formula": "Hf2TiC3", "space_group": "Pnma", "property": "electric field gradients and quadrupole couplings", "method": {"name": "r²SCAN", "program": "dft", "known_error": "In our tests on 74 crystals, 83 quadrupole couplings of various elements lay typically 10% from the measured ones, and within 25% four times in five, though small ones can be far off."}, "notes": ["The gradients are for atoms at rest. Vzz is the tensor's principal value of largest size. A coupling is the size of eQVzz/h, for the isotope's tabulated quadrupole moment Q (Stone, IAEA, INDC(NDS)-0833, 2021). A site's number counts its element's sites in the structure's order.", "Spin–orbit coupling is left out, which can move the gradients at and beside Hf. In our tests it moved some heavy elements' by next to nothing, and Bi's in Bi₂Se₃ by over half."], "caution": "Some of these results are doubtful; see the notes after them.", "structure": {"cell": {"a": 6.429, "b": 4.558, "c": 9.643}, "sites": [["Hf", "4c", 0.1248, 0.25, 0.2499], ["Hf", "4c", 0.1273, 0.25, 0.5836], ["Ti", "4c", 0.1223, 0.25, 0.9182], ["C", "4c", 0.37, 0.25, 0.0808], ["C", "4c", 0.3761, 0.25, 0.7499], ["C", "4c", 0.3809, 0.25, 0.4198]], "relaxed_in": "r²SCAN", "starting_structure": "a calculated one from the Alexandria database"}, "values": {"sites": {"Hf1": {"Vzz_1e21_V_per_m2": 3.54, "asymmetry": 0.01, "isotope": "177Hf", "quadrupole_coupling_size_MHz": 288, "highest_NQR_line_MHz": 61.8}, "Hf2": {"Vzz_1e21_V_per_m2": 1.17, "asymmetry": 0.01, "isotope": "177Hf", "quadrupole_coupling_size_MHz": 95.6, "highest_NQR_line_MHz": 20.5}, "Ti": {"Vzz_1e21_V_per_m2": 1.15, "asymmetry": 0.4, "Vzz_axis": "along b (towards a neighbouring C)", "isotope": "49Ti", "quadrupole_coupling_size_MHz": 6.89, "highest_NQR_line_MHz": 1.45}, "C1": {"Vzz_1e21_V_per_m2": 0.36, "asymmetry": 0.19}, "C2": {"Vzz_1e21_V_per_m2": 0.81, "asymmetry": 0.16}, "C3": {"Vzz_1e21_V_per_m2": 0.68, "asymmetry": 0.83}}}, "ground_state": {"method": "r²SCAN", "program": "dft", "energy_above_hull_meV_per_atom": 51, "magnetic_order": "none"}, "notes_on_the_results": {"notes": ["At Hf1, Hf2, C1, C2 and C3, a coarser mesh of k-points may change the gradient by up to a quarter, or by 0.04 × 10²¹ V/m² where it is small.", "Where the asymmetry is near 1, Vzz's sign and axis say little."]}, "run_times": {"this_property": ["r²SCAN single point with electric field gradients, 2 runs (24 atoms): 28 s (320 k-points) and 85 s (700 k-points) on 16 vCPUs (Intel Xeon)."]}}